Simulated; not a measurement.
{"formula": "GeSb", "space_group": "C2/m", "property": "relaxed structure and formation energy", "method": {"name": "r²SCAN+rVV10", "program": "dft", "known_error": "On layered crystals in our tests, it missed measured formation enthalpies by 0.08 eV per atom and volumes by 1.9% on average. Its competing phases and elements may have used one too. Put on one zero, their energies agreed within 0.13 meV per atom in nine of ten, but about one magnetic run in fifty ended in another state."}, "notes": ["The values with spin–orbit coupling rest on a further run, with no atom moved. All the others leave it out.", "The hull is built from a list of measured and predicted phases of these elements, in the same method. Most of those were relaxed by a learned potential and then loosely by DFT, which in a few left the potential's cell as it was.", "A label such as Ge1 counts that element's sites, in the structure's order."], "caution": "Some of these results are doubtful; see the notes after them.", "structure": {"cell": {"a": 16.386, "b": 4.131, "c": 10.156, "beta": 100.24}, "sites": [["Ge", "4i", 0.0643, 0, 0.0836], ["Ge", "4i", 0.2602, 0, 0.7117], ["Ge", "4i", 0.3724, 0, 0.5821], ["Sb", "4i", 0.0288, 0, 0.332], ["Sb", "4i", 0.3408, 0, 0.9622], ["Sb", "4i", 0.3441, 0, 0.316]], "relaxed_in": "r²SCAN+rVV10", "before_relaxation": {"source": "a calculated one from the Alexandria database", "space_group": "C2/m", "cell": {"a": 16.527, "b": 4.204, "c": 10.256, "beta": 99.78}, "sites": [["Ge", "4i", 0.065, 0, 0.0833], ["Ge", "4i", 0.2594, 0, 0.7128], ["Ge", "4i", 0.3727, 0, 0.5812], ["Sb", "4i", 0.0286, 0, 0.3327], ["Sb", "4i", 0.3398, 0, 0.9638], ["Sb", "4i", 0.3455, 0, 0.3132]]}}, "values": {"formation_energy_eV_per_atom": 0.053, "energy_above_hull_meV_per_atom": 53, "cohesive_energy_eV_per_atom": 3.38, "band_gap_eV": 0.21, "gap_is_direct": false, "least_direct_gap_eV": 0.43, "density_g_per_cm3": 5.73, "volume_Å3_per_atom": 28.19, "magnetic_order": "none", "formation_energy_with_spin_orbit_eV_per_atom": 0.055, "band_gap_with_spin_orbit_eV": 0.21, "least_direct_gap_with_spin_orbit_eV": 0.41, "dimensions_of_bonding": 2, "is_polar": false, "nearest_neighbours_Å": {"Ge–Ge": 2.44, "Ge–Sb": 2.65}, "neighbours": {"Ge1": "1 Ge at 2.46 Å and 3 Sb (2 at 2.68 and 1 at 2.69 Å)", "Ge2": "1 Ge at 2.44 Å and 3 Sb (1 at 2.65 and 2 at 2.66 Å)", "Ge3": "1 Ge at 2.44 Å and 3 Sb (1 at 2.66 and 2 at 2.67 Å)", "Sb1": "3 Ge (2 at 2.67 and 1 at 2.69 Å) [trigonal pyramid]", "Sb2": "3 Ge (1 at 2.65 and 2 at 2.68 Å) [trigonal pyramid]", "Sb3": "3 Ge at 2.66 Å [trigonal pyramid]"}, "shortest_distances_of_other_pairs_Å": {"Sb–Sb": 3.58}, "lowest_mixture_of_other_formulas": [{"formula": "Ge", "share_of_atoms": 0.5}, {"formula": "Sb", "share_of_atoms": 0.5}], "energy_above_that_mixture_meV_per_atom": 53}, "notes_on_the_results": {"notes": ["DFT reaches this structure both by itself and after a learned potential has taken the relaxation's first steps. No distortion of lower symmetry was looked for, except any that an order of spins or orbitals brings, so the crystal may be unstable against one.", "With a gap as narrow as this crystal's, r²SCAN+rVV10 can put the wrong valley lowest, as it does in Ge.", "The strongest bonds, judged by their lengths, form layers, and the shortest contact between those is Sb–Sb at 3.58 Å.", "The formation energy is relative to diamond Ge and rhombohedral Sb.", "Learned potentials relaxed some other structures of this formula and put them higher, and DFT didn't calculate them, so one may still be lower.", "No moments survive from a start with parallel spins.", "The band gap is indirect, from a point near k = (0.9, 0.07, 0.29) to a point near k = (0, 0.47, 0.5). The least direct gap lies at a point near k = (1.03, 0.01, −0.26). Here k is in the reciprocal axes of the conventional cell.", "In r²SCAN+rVV10, a gap as narrow as this crystal's is often half the real one, or less."]}, "run_times": {"relaxation_and_ground_state": ["The learned potential PET-MAD, first guess at the structure, which DFT may not use (12 atoms): 14 s on 4 vCPUs (Intel Xeon).", "r²SCAN+rVV10 single point, 3 runs (12 atoms, 36 k-points): from 10 s to 21 s (spin-polarised) on 4 vCPUs (AMD EPYC), summing to 48 s.", "r²SCAN+rVV10 relaxation, 4 runs (12 atoms): from 8 s (60 k-points, 2 steps) to 17 s (120 k-points, 5 steps) on 16 vCPUs (AMD EPYC), summing to 53 s.", "r²SCAN+rVV10 single point with band energies, 4 runs (12 atoms, 81 k-points): from 8 s (bands at 40 k-points) to 18 s (bands at 132 k-points) on 16 vCPUs (AMD EPYC), summing to 47 s.", "r²SCAN+rVV10+SOC single point with band energies (12 atoms, 36 k-points, bands at 14 k-points): 16 s on 16 vCPUs (AMD EPYC).", "Together these used 35 vCPU-minutes."]}}